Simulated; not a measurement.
{"formula": "Ca3Mg2Cu2As4", "space_group": "P-3m1", "property": "phonon spectrum", "method": {"name": "harmonic phonons by finite displacements in r²SCAN", "program": "The DFT code for the forces and phonopy 4.13 for the interpolation, with our own scripts for the force constants and sums", "known_error": "In our tests of r²SCAN on insulators without moments, the highest optical frequency at Γ, without any longitudinal shift, was typically 1.3% from the measured one (91 crystals) and the entropy at 298 K 1.2% (62), with nine in ten within about 6 and 4%, but one soft polar mode was 30% too low."}, "notes": ["The force constants are from frozen waves at 4 distinct wavevectors, on a superlattice that is at least 8 Å across.", "The LO–TO splitting is from Born charges and ε∞ found by perturbation theory with r²SCAN.", "On a superlattice under 10 Å across the displacements may be off by 5% or more, since it has few of the long waves on which they rest.", "The sums over the modes are given whether or not the crystal survives to each temperature, and leave out anharmonicity and thermal expansion.", "An instability between the calculated wavevectors could be missed, as could a weak one to a uniform strain.", "The Debye temperature is that of a Debye spectrum with the same mean frequency, and can lie far from the usual one, which rests on the sound waves.", "The dispersion's lines are in the reciprocal axes of the conventional cell, and run from Γ up to the wave that doubles the primitive cell. A point with * is interpolated, which is least sure for the lowest branches, and can make a real mode imaginary. At ζ = 0 the longitudinal modes have their shift for that direction. On a superlattice under 10 Å across, a low mode with * can be off by half or more, as one was in our test of HfVGe."], "structure": {"cell": {"a": 4.235, "c": 15.069}, "sites": [["Ca", "1a", 0, 0, 0], ["Ca", "2c", 0, 0, 0.2604], ["Mg", "2d", "1/3", "2/3", 0.4369], ["Cu", "2d", "1/3", "2/3", 0.8689], ["As", "2d", "1/3", "2/3", 0.1302], ["As", "2d", "1/3", "2/3", 0.6195]], "relaxed_in": "r²SCAN", "starting_structure": "a calculated one, made by putting other elements into a structure from the Materials Project or the Crystallography Open Database and relaxing it with the learned potential PET-OMat"}, "values": {"has_imaginary_modes": false, "highest_frequency_cm-1": 340, "optical_frequencies_at_gamma_cm-1": [62, 62, 63, 63, 86, 87, 104, 104, 112, 123, 146, 146, 157, 160, 160, 161, 161, 176, 201, 201, 202, 202, 234, 245, 267, 287, 287, 290, 306, 306], "frequencies_at_zone_boundary_cm-1": {"A": [33, 33, 34, 34, 49, 52, 78, 78, 99, 101, 101, 111, 130, 148, 148, 156, 157, 157, 162, 162, 201, 201, 202, 202, 230, 241, 242, 268, 287, 287, 298, 306, 306], "L": [81, 83, 94, 94, 99, 104, 109, 110, 126, 126, 139, 141, 149, 150, 155, 156, 158, 161, 161, 175, 178, 195, 201, 204, 210, 213, 216, 236, 241, 277, 307, 317, 340], "M": [83, 84, 94, 94, 94, 105, 109, 112, 126, 126, 140, 141, 148, 148, 154, 156, 159, 161, 162, 175, 182, 191, 202, 204, 210, 213, 216, 236, 241, 277, 307, 317, 340]}, "dispersion_cm-1": {"(ζ, 0, 0)": {"ζ = 0": [0, 0, 0, 62, 62, 63, 63, 86, 87, 104, 104, 112, 123, 146, 146, 157, 160, 161, 161, 173, 176, 201, 202, 202, 215, 234, 245, 267, 287, 290, 305, 306, 306], "ζ = 1/4*": [64, 70, 77, 78, 81, 83, 105, 109, 116, 117, 119, 126, 143, 144, 147, 150, 155, 161, 168, 173, 180, 189, 206, 208, 210, 211, 224, 242, 256, 282, 307, 317, 330], "ζ = 1/2": [83, 84, 94, 94, 94, 105, 109, 112, 126, 126, 140, 141, 148, 148, 154, 156, 159, 161, 162, 175, 182, 191, 202, 204, 210, 213, 216, 236, 241, 277, 307, 317, 340]}, "(ζ, ζ, 0)": {"ζ = 0": [0, 0, 0, 62, 62, 63, 63, 86, 87, 104, 104, 112, 123, 146, 146, 157, 160, 161, 161, 173, 176, 201, 202, 202, 215, 234, 245, 267, 287, 290, 305, 306, 306], "ζ = 1/3*": [90, 90, 105, 105, 112, 113, 118, 122, 122, 137, 137, 150, 151, 152, 155, 155, 160, 160, 164, 177, 177, 184, 184, 198, 198, 219, 225, 231, 231, 291, 318, 318, 323], "ζ = 1/2": [83, 84, 94, 94, 94, 105, 109, 112, 126, 126, 140, 141, 148, 148, 154, 156, 159, 161, 162, 175, 182, 191, 202, 204, 210, 213, 216, 236, 241, 277, 307, 317, 340]}, "(0, 0, ζ)": {"ζ = 0": [0, 0, 0, 62, 62, 63, 63, 87, 87, 104, 104, 116, 123, 146, 146, 157, 160, 160, 161, 161, 201, 201, 202, 202, 233, 234, 247, 267, 287, 287, 298, 306, 306], "ζ = 1/4*": [17, 17, 26, 49, 49, 72, 74, 74, 96, 103, 103, 113, 127, 147, 147, 156, 158, 158, 162, 162, 201, 201, 202, 202, 231, 237, 245, 267, 287, 287, 298, 306, 306], "ζ = 1/2": [33, 33, 34, 34, 49, 52, 78, 78, 99, 101, 101, 111, 130, 148, 148, 156, 157, 157, 162, 162, 201, 201, 202, 202, 230, 241, 242, 268, 287, 287, 298, 306, 306]}}, "density_of_states": {"bin_width_cm-1": 20, "percent_of_modes": [0, 0, 1, 3, 11, 11, 9, 16, 11, 7, 10, 5, 3, 1, 3, 6, 3]}, "mean_frequency_cm-1": 171, "mean_frequency_by_element_cm-1": {"Ca": 164, "Mg": 258, "Cu": 131, "As": 151}, "debye_temperature_of_the_mean_frequency_K": 327, "widest_gap_cm-1": 0, "zero_point_energy_meV_per_atom": 31.7, "vibrational_free_energy_meV_per_atom": {"50 K": 31, "100 K": 28, "200 K": 10, "298 K": -19, "600 K": -151, "1000 K": -385}, "vibrational_entropy_J_per_K_mol_atoms": {"50 K": 2.8, "100 K": 10.5, "200 K": 23.7, "298 K": 32.8, "600 K": 49.6, "1000 K": 62.2}, "isochoric_heat_capacity_J_per_K_mol_atoms": {"50 K": 6.7, "100 K": 15.6, "200 K": 21.7, "298 K": 23.4, "600 K": 24.5, "1000 K": 24.8}, "isochoric_specific_heat_at_298_K_J_per_g_K": 0.432, "mean_on_site_force_constant_N_per_m": {"Ca": 67, "Mg": 103, "Cu": 73, "As": 117}, "rms_displacement_along_one_axis_at_298_K_Å": {"Ca": 0.096, "Mg": 0.094, "Cu": 0.101, "As": 0.086}, "rms_displacement_along_one_axis_at_0_K_Å": {"Ca": 0.053, "Mg": 0.056, "Cu": 0.048, "As": 0.042}, "rms_displacement_by_axis_at_298_K_Å": {"Ca": {"c": 0.092, "perpendicular to c": 0.098}, "Mg": {"c": 0.097, "perpendicular to c": 0.093}, "Cu": {"c": 0.116, "perpendicular to c": 0.093}, "As": {"c": 0.095, "perpendicular to c": 0.081}}}, "ground_state": {"method": "r²SCAN", "program": "dft", "energy_above_hull_meV_per_atom": 10, "magnetic_order": "none"}, "notes_on_the_results": {"notes": ["The optical frequencies at Γ are without the shift of the longitudinal modes, which takes none above the highest.", "The zone's boundary is listed only where a wave doubles the cell. The softest mode there has 43% of its kinetic energy on As, 36% on Cu and 21% on Ca, and moves the atoms mostly perpendicular to c.", "The spectrum has no gap wider than 6 cm⁻¹.", "The remaining notes are on the crystal's structure and ground state.", "At its size, the gap in r²SCAN is typically 20 to 40% too narrow, by our tests, and can be under half the real one."]}, "run_times": {"this_property": ["r²SCAN single point (11 atoms, 288 k-points): 21 s on 4 vCPUs (AMD EPYC).", "r²SCAN single point, 42 runs: from 13 s (11 atoms, 288 k-points) to 96 s (22 atoms, 144 k-points) on 16 vCPUs, summing to 32 min.", "r²SCAN DFPT permittivity and Born charges with their ground state (11 atoms, 144 k-points, 432-point k-mesh for the density and further k-points of its own for the field's response): 96 s on 16 vCPUs (AMD EPYC).", "phonopy, phonon spectrum and thermal properties from given force constants (11 atoms): 3 s on 4 vCPUs (AMD EPYC).", "phonopy, phonon density of states from given force constants (11 atoms): 2 s on 4 vCPUs (AMD EPYC).", "phonopy, phonon dispersion from given force constants (11 atoms): 2 s on 4 vCPUs (AMD EPYC).", "Together these used 9.1 vCPU-hours."]}}